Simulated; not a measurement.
{"formula": "LuIr", "space_group": "Pm-3m", "property": "relaxed structure and ground state", "method": {"name": "optB86b-vdW", "program": "VASP 6.6.1", "in_general": "The crystal is relaxed with density functional theory in VASP, a plane-wave PAW code, using optB86b-vdW, a nonlocal van der Waals functional, with spin. DFT starts from a learned potential's guess (PET-MAD or PET-OMat) where that lies near the starting structure, and from the starting structure too where the guess goes far. A few collinear magnetic orders are tried wherever a moment survives, and the relaxation keeps the starting symmetry unless such an order lowers it. All this is at 0 K, for perfectly ordered crystals, without zero-point energy, spin–orbit coupling or a Hubbard U. VASP gives the energies, forces and stresses, and our own optimiser moves the atoms and the cell, with the stress corrected for the finite cutoff."}, "structure": {"cell": {"a": 3.332}, "sites": [["Lu", "1a", 0, 0, 0], ["Ir", "1b", 0.5, 0.5, 0.5]], "relaxed_in": "optB86b-vdW", "starting_structure": "a measured one from the Crystallography Open Database", "before_relaxation": {"space_group": "Pm-3m", "cell": {"a": 3.332}, "sites": [["Lu", "1a", 0, 0, 0], ["Ir", "1b", 0.5, 0.5, 0.5]]}}, "values": {"volume_Å3_per_atom": 18.5, "density_g_per_cm3": 16.48, "formation_energy_eV_per_atom": -0.932, "band_gap_eV": 0.0, "magnetic_order": "none"}, "measured": ["Measured at an unlisted temperature: a = 3.332 Å (Dwight et al., Acta Crystallographica 18, 835, 1965; COD 2310895). The relaxed volume is the same."], "notes_on_the_results": {"notes": ["Relaxed LuIr: space group Pm-3m, 2 atoms in the primitive cell, 18.50 Å³ per atom, 16.48 g/cm³", "Neighbours: Lu has 8 Ir at 2.89 Å and 6 Lu at 3.33 Å. Ir has 8 Lu at 2.89 Å and 6 Ir at 3.33 Å.", "Formation energy: −0.932 eV per atom, from hcp Lu (space group P6_3/mmc) and fcc Ir (space group Fm-3m).", "Magnetism: no moments. No lower state came from starting with parallel spins.", "Band gap (optB86b-vdW): none, so it is a metal. The density of states at the Fermi level, averaged over about 0.1 eV, is 0.35 per eV per atom."]}, "run_times": {"this_calculation": ["VASP, optB86b-vdW single point, 3 runs (2 atoms, light settings): from 16 s (1,024 k-points) to 30 s (1,024 k-points, spin-polarised) on 16 vCPUs (AMD EPYC), summing to 64 s.", "The learned potential PET-OMat, finite-difference Hessian to precondition DFT's relaxation, 2 runs (2 atoms): 9 to 11 s each on 4 vCPUs (AMD EPYC).", "VASP, optB86b-vdW relaxation, 2 runs (2 atoms, 3 steps): 35 s (1,372 k-points) and 61 s (2,916 k-points) on 16 vCPUs.", "VASP, optB86b-vdW single point with band energies (2 atoms, 1,372 k-points, bands at 118 k-points): 17 s on 16 vCPUs (Intel Xeon).", "Together these used 49 vCPU-minutes."]}}